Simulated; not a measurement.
{"formula": "La2TiVN5", "space_group": "Cmc2_1", "property": "Bader charges", "method": {"name": "r²SCAN, with Bader's analysis of the density", "program": "our DFT code", "known_error": "In our tests on over 100 crystals, our DFT code's and VASP's mean charges of an element differed by 0.01 e in the median, and by about 0.3 e at most, in perchlorates, where our DFT code's match a calculation with all the electrons."}, "notes": ["Sites are numbered by element in the order of the structure's list, and are given only where an element's atoms differ by 0.05 e or more.", "A Bader charge is not an oxidation state: in a salt it's usually smaller, and in an alloy it also counts how the atoms share the space.", "Our own script averages the atoms' charges, and gives any maximum of the density on a bond between two like atoms of a non-metal or metalloid to those atoms."], "values": {"mean_charges_e": {"La": 1.93, "Ti": 1.99, "V": 1.91, "N": -1.55}, "charges_of_unlike_sites_e": {"N1": -1.51, "N2": -1.64, "N3": -1.54, "N4": -1.6, "N5": -1.48}, "mean_basin_volumes_Å3": {"La": 18.0, "Ti": 8.0, "V": 7.7, "N": 14.2}}, "structure": {"cell": {"a": 3.32, "b": 14.193, "c": 10.419}, "sites": [["La", "4a", 0, 0.1173, 0], ["La", "4a", 0, 0.1345, 0.358], ["Ti", "4a", 0, 0.21, 0.6479], ["V", "4a", 0, 0.4431, 0.2375], ["N", "4a", 0, 0.0399, 0.6583], ["N", "4a", 0, 0.2924, 0.0272], ["N", "4a", 0, 0.3231, 0.2909], ["N", "4a", 0, 0.3386, 0.6711], ["N", "4a", 0, 0.4979, 0.8839]], "relaxed_in": "r²SCAN", "starting_structure": "a calculated one from the Alexandria database"}, "ground_state": {"method": "r²SCAN", "program": "our DFT code", "energy_above_hull_meV_per_atom": 27, "magnetic_order": "none"}, "notes_on_the_results": {"notes": ["The remaining notes are on the crystal's structure and ground state.", "At its size, the gap in r²SCAN is typically 20 to 40% too narrow, by our tests, and can be under half the real one."]}, "run_times": {"this_property": ["Our DFT code, r²SCAN single point with Bader charges (18 atoms, 180 k-points): 45 s on 4 vCPUs (AMD EPYC)."]}}